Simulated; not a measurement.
{"formula": "Rb2BO3", "space_group": "P6_3/mmc", "property": "effective masses", "method": {"name": "r²SCAN without spin–orbit coupling or phonons, as the bare bands' conductivity masses, averaged over each edge's carriers at 300 K", "program": "The DFT code and BoltzTraP2 26.3.1"}, "notes": ["A carrier's mass is the harmonic mean over directions.", "The distance to the next band is the least at one k-point, among the states within 0.1 eV of the edge.", "The masses are averaged over magnetic domains.", "The moments are held in their order, which a real crystal may have lost at 300 K. Another order, even of nearly the same energy, can halve or double a heavy mass.", "Values are capped at 50 mₑ. A heavier mass is only rough, and the interpolation's noise can make it far too light.", "The remaining notes are on the crystal's structure and ground state.", "r²SCAN can choose the wrong magnetic order, or give one to a crystal that really has none."], "caution": "Some of these results are doubtful; see the notes after them.", "structure": {"cell": {"a": 6.158, "c": 7.144}, "sites": [["Rb", "2a", 0, 0, 0], ["Rb", "2c", "1/3", "2/3", 0.25], ["B", "2d", "1/3", "2/3", 0.75], ["O", "6h", 0.7941, 0.5882, 0.25]], "relaxed_in": "r²SCAN", "starting_structure": "a calculated one from the Alexandria database"}, "values": {"electron_mass_mₑ": 9.0, "electron_masses_by_direction_mₑ": {"in the ab plane": 7.0, "along c": 20}, "electron_density_of_states_mass_mₑ": 7.4, "effective_density_of_conduction_states_at_300_K_per_cm3": 5e+20, "distance_to_the_next_conduction_band_of_its_spin_eV": 0.0, "hole_mass_mₑ": 9.0, "hole_masses_by_direction_mₑ": {"in the ab plane": 6.4, "along c": "over 50"}, "hole_density_of_states_mass_mₑ": 11, "effective_density_of_valence_states_at_300_K_per_cm3": 9.6e+20, "distance_to_the_next_valence_band_of_its_spin_eV": 0.0}, "ground_state": {"method": "r²SCAN", "program": "dft", "energy_above_hull_meV_per_atom": 54, "magnetic_order": "antiferromagnetic", "kind_of_order_is_decided_in_this_method": false}, "notes_on_the_results": {"notes": ["Holes: 6.37 mₑ in the ab plane and 51 along c, with a harmonic mean of 9.00. Their density-of-states mass, with all bands and valleys, is 11.4 mₑ. At the edge's own wavevector, the next band of its spin lies 0.08 eV lower. Among the states within 0.1 eV of the edge, that vertical distance falls to zero.", "The gap of these bands, 1.17 eV, is well under HSE06's, 2.03, so their edges may be other states than the real ones, or have other shapes.", "The magnetic cell is twice as large as the crystal's primitive cell. That folds the bands, so the next band can be the same one, brought from another wavevector.", "The remaining notes are on the crystal's structure and ground state.", "The magnetic order is undecided, since the lowest states are too close to rank with confidence.", "The gap depends on the order: in r²SCAN and on the same k-points, another state, with a net moment of 1.0 μB per formula unit, has a gap that is 0.06 eV narrower.", "Where a spin is spread over several atoms, as here, the gap in r²SCAN was typically about half of HSE06's in our tests."], "on_the_method": {"known_error": "We have no test on magnets or on bands as narrow as its electrons' and holes', whose masses depend strongly on the functional, and whose real carriers often hop as small polarons."}}, "run_times": {"this_property": ["r²SCAN single point with band energies, 5 runs (24 atoms, 108 k-points, spin-polarised): from 20 s (bands at 30 k-points) to 99 s (bands at 320 k-points) on 16 vCPUs, summing to 5.0 min.", "BoltzTraP2, band interpolation and Boltzmann transport (24 atoms, 28 bands, 311 irreducible k-points): 6 s on 4 vCPUs (AMD EPYC).", "Together these used 81 vCPU-minutes."]}}